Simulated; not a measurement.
{"formula": "La2Cu3GaGe4", "space_group": "P-4m2", "property": "electric field gradients and quadrupole couplings", "method": {"name": "r²SCAN", "program": "dft", "known_error": "In our tests on 74 crystals, 83 quadrupole couplings of various elements lay typically 10% from the measured ones, and within 25% four times in five, though small ones can be far off."}, "notes": ["The gradients are for atoms at rest. Vzz is the tensor's principal value of largest size. A coupling is the size of eQVzz/h, for the isotope's tabulated quadrupole moment Q (Stone, IAEA, INDC(NDS)-0833, 2021). A site's number counts its element's sites in the structure's order."], "caution": "Some of these results are doubtful; see the notes after them.", "values": {"sites": {"La": {"Vzz_1e21_V_per_m2": 4.93, "asymmetry": 0.69, "isotope": "139La", "quadrupole_coupling_size_MHz": 24.6, "highest_NQR_line_MHz": 5.0}, "Cu1": {"Vzz_1e21_V_per_m2": -2.78, "asymmetry": 0.0, "Vzz_axis": "along c", "isotope": "63Cu", "quadrupole_coupling_size_MHz": 14.8, "highest_NQR_line_MHz": 7.39}, "Cu2": {"Vzz_1e21_V_per_m2": 0.76, "asymmetry": 0.17, "Vzz_axis": "at right angles to c", "isotope": "63Cu", "quadrupole_coupling_size_MHz": 4.02, "highest_NQR_line_MHz": 2.02}, "Ga": {"Vzz_1e21_V_per_m2": -4.63, "asymmetry": 0.0, "isotope": "69Ga", "quadrupole_coupling_size_MHz": 19.1, "highest_NQR_line_MHz": 9.56}, "Ge1": {"Vzz_1e21_V_per_m2": -12.5, "asymmetry": 0.0, "isotope": "73Ge", "quadrupole_coupling_size_MHz": 59.0, "highest_NQR_line_MHz": 9.84}, "Ge2": {"Vzz_1e21_V_per_m2": -14.3, "asymmetry": 0.0, "isotope": "73Ge", "quadrupole_coupling_size_MHz": 67.6, "highest_NQR_line_MHz": 11.3}, "Ge3": {"Vzz_1e21_V_per_m2": 5.52, "asymmetry": 0.9, "isotope": "73Ge", "quadrupole_coupling_size_MHz": 26.1, "highest_NQR_line_MHz": 4.05}}}, "structure": {"cell": {"a": 4.266, "c": 10.221}, "sites": [["La", "2g", 0, 0.5, 0.2542], ["Cu", "1a", 0, 0, 0], ["Cu", "2g", 0, 0.5, 0.6246], ["Ga", "1b", 0.5, 0.5, 0], ["Ge", "1c", 0.5, 0.5, 0.5], ["Ge", "1d", 0, 0, 0.5], ["Ge", "2g", 0, 0.5, 0.8603]], "relaxed_in": "r²SCAN", "starting_structure": "a calculated one from the Alexandria database"}, "ground_state": {"method": "r²SCAN", "program": "dft", "energy_above_hull_meV_per_atom": 24, "magnetic_order": "none"}, "notes_on_the_results": {"notes": ["At Cu2, a coarser mesh of k-points changes the gradient by 11%.", "By Löwdin's projections, Cu1's d orbitals hold 9.72 electrons, and dxy + dx²−y² − (dxz + dyz)/2 − dz² is +0.01, with z along the axis of Vzz; Cu2's d orbitals hold 9.68 electrons, and dxy + dx²−y² − (dxz + dyz)/2 − dz² is +0.01, with z along the axis of Vzz. These counts move charge from anions to cations, so they compare only between sites with like neighbours, and to about 0.03 electron. A positive imbalance makes Vzz more positive, but uneven p orbitals, which aren't counted, often outweigh it.", "At La, Ga, Ge1, Ge2 and Ge3, a coarser mesh of k-points may change the gradient by up to a quarter, or by 0.04 × 10²¹ V/m² where it is small.", "Where the asymmetry is near 1, Vzz's sign and axis say little."]}, "run_times": {"this_property": ["r²SCAN single point with electric field gradients (10 atoms, 2,250 k-points): 24 s on 16 vCPUs (AMD EPYC).", "r²SCAN single point with electric field gradients (10 atoms, 968 k-points): 39 s on 4 vCPUs (AMD EPYC).", "r²SCAN single point (10 atoms, 486 k-points): 38 s on 4 vCPUs (AMD EPYC).", "Together these used 12 vCPU-minutes."]}}